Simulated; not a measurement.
{"formula": "Au2TeS", "space_group": "Cm", "property": "Mössbauer parameters", "of": {"nucleus": "197Au"}, "method": {"name": "r²SCAN+rVV10", "program": "dft", "known_error": "Those of linear gold(I) were 11 to 38% too small, and those of square-planar gold(III) up to 1.9 mm/s off, most of all where the measured one is near zero."}, "notes": ["Spin–orbit coupling is left out, which can move the gradients at and beside Au and Te. In our tests it moved some heavy elements' by next to nothing, and Bi's in Bi₂Se₃ by over half."], "caution": "The crystal's structure or ground state is in some doubt; see the notes after the results.", "structure": {"cell": {"a": 8.349, "b": 3.752, "c": 6.425, "beta": 106.37}, "sites": [["Au", "2a", 0, 0, 0], ["Au", "2a", 0.5007, 0, 0.5346], ["Te", "2a", 0.6725, 0, 0.2565], ["S", "2a", 0.3514, 0, 0.7906]], "relaxed_in": "r²SCAN+rVV10", "starting_structure": "a calculated one from the Open Quantum Materials Database"}, "values": {"sites": {"Au1": {"isomer_shift_mm_per_s": null, "quadrupole_splitting_mm_per_s": 2.81, "Vzz_1e21_V_per_m2": 25.9, "asymmetry": 0.37, "Vzz_axis": "at 89° to its shortest bond (to S)"}, "Au2": {"isomer_shift_mm_per_s": null, "quadrupole_splitting_mm_per_s": -5.09, "Vzz_1e21_V_per_m2": -48.0, "asymmetry": 0, "Vzz_axis": "along its bonds to S and Te"}}}, "ground_state": {"method": "r²SCAN+rVV10", "program": "dft", "energy_above_hull_meV_per_atom": 25, "magnetic_order": "none"}, "notes_on_the_results": {"notes": ["The parameters are for atoms at rest. Velocities are for the γ ray of 77.3 keV. The splitting has the sign of eQVzz, for the ground level's tabulated quadrupole moment Q of +547 mb (Stone, IAEA, INDC(NDS)-0833, 2021). A site's number counts its element's sites in the structure's order.", "At Au1 the isomer shift comes out as +2.06 mm/s.", "At Au2 the isomer shift comes out as +2.44 mm/s.", "By Löwdin's projections in the DFT code, Au1's d orbitals hold 9.51 electrons, and dxy + dx²−y² − (dxz + dyz)/2 − dz² is −0.34, with z along the axis of Vzz; Au2's d orbitals hold 9.69 electrons, and dxy + dx²−y² − (dxz + dyz)/2 − dz² is +0.21, with z along the axis of Vzz. These counts move charge from anions to cations, so they compare only between sites with like neighbours, and to about 0.03 electron. A positive imbalance makes Vzz more positive, but uneven p orbitals, which aren't counted, often outweigh it.", "The isomer shift is against a source in Pt, from the density at the nucleus by a straight line that is fitted to the measured shifts of 12 sites. It misses those by nearly a fifth of their range, so the shift isn't given as a value.", "The remaining notes are on the crystal's structure and ground state.", "The ground state's bands, in r²SCAN+rVV10, touch or overlap only slightly, and that functional can close a real gap."]}, "run_times": {"this_property": ["r²SCAN+rVV10 single point with electric field gradients (4 atoms, 10,800 k-points): 2.5 min on 16 vCPUs (Intel Xeon).", "r²SCAN+rVV10 single point with electric field gradients on a coarser k-mesh as a check (4 atoms, 4,224 k-points): 3.1 min on 4 vCPUs (Intel Xeon).", "r²SCAN+rVV10 single point (4 atoms, 2,400 k-points): 21 s on 16 vCPUs (AMD EPYC).", "Together these used 57 vCPU-minutes."]}}